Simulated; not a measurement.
{"formula": "RbSr2NpO6", "space_group": "P2_1/c", "property": "Bader charges", "method": {"name": "r²SCAN, with Bader's analysis of the density", "program": "our DFT code", "known_error": "In our tests on over 100 crystals, our DFT code's and VASP's mean charges of an element differed by 0.01 e in the median, and by about 0.3 e at most, in perchlorates, where our DFT code's match a calculation with all the electrons."}, "notes": ["A Bader charge is not an oxidation state: in a salt it's usually smaller, and in an alloy it also counts how the atoms share the space.", "Our own script averages the atoms' charges, and gives any maximum of the density on a bond between two like atoms of a non-metal or metalloid to those atoms.", "The values leave out spin–orbit coupling.", "The remaining notes are on the crystal's structure and ground state.", "Where empty 5f levels set the gap, that in r²SCAN can be far narrower than a hybrid functional's, and we haven't tested it against measurement.", "With spin–orbit coupling a gap in r²SCAN is usually too narrow, so it needn't be nearer the real one than the gap without."], "values": {"mean_charges_e": {"Rb": 0.85, "Sr": 1.63, "Np": 2.89, "O": -1.17}, "mean_basin_volumes_Å3": {"Rb": 25.7, "Sr": 18.1, "Np": 13.3, "O": 16.7}}, "structure": {"cell": {"a": 6.039, "b": 6.48, "c": 10.757, "beta": 123.39}, "sites": [["Rb", "2a", 0, 0, 0], ["Sr", "4e", 0.2148, 0.0186, 0.7204], ["Np", "2d", 0.5, 0, 0.5], ["O", "4e", 0.2018, 0.1481, 0.4886], ["O", "4e", 0.2208, 0.7118, 0.8621], ["O", "4e", 0.4552, 0.1508, 0.3222]], "relaxed_in": "r²SCAN", "starting_structure": "a calculated one from the Alexandria database"}, "ground_state": {"method": "r²SCAN", "program": "our DFT code", "energy_above_hull_meV_per_atom": 27, "magnetic_order": "none"}, "run_times": {"this_property": ["Our DFT code, r²SCAN single point with Bader charges (20 atoms, 120 k-points): 14 s on 16 vCPUs (AMD EPYC)."]}}